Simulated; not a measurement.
{"fragment": "Ni(EtCp)2", "formula": "NiC14H18", "abbreviations": {"EtCp": "ethylcyclopentadienyl, C7H9"}, "face": "NiAl(110)", "about": "Part of a network of reactions for the thermal atomic layer deposition of NiAl on itself. The slab was cut from the crystal at rev-vdW-DF2's lattice (a = 2.881 Å), and is 6.2 Å thick, with its lowest 50% of atoms held and Al and Ni outermost. In rev-vdW-DF2 it had the lowest surface energy of 8 endings of 5 low-index faces that aren't polar, each in its smallest cell, at chemical potentials midway between those of the film's equilibria with its two neighbouring solids. In rev-vdW-DF2's tests of this slab with Cl, CO and an adatom, a finer k-mesh than the energies' moved an energy of adsorption by up to 0.02 eV (1.2%), a wider cell (where the site was the same) by 0.01 eV (1.1%), and more held layers by 0.04 eV (2.9%), where the percentages are of those energies' mean size.", "method": "Plane-wave PAW DFT. rev-vdW-DF2 made the structures and vibrations, from starts that learned potentials proposed, and r²SCAN+rVV10, optB88-vdW and RPBE are single points on those structures. optB88-vdW is close kin to rev-vdW-DF2, so their agreement shows little, and RPBE has no dispersion, so it binds large fragments too weakly. A star marks what is adsorbed. Each fragment is alone in its cell on a clean face, where a film that grows is crowded and rough. Energies are electronic, with no zero-point energy unless they say so. The slab is Al56Ni56, with its lowest 56 atoms held, in a cell of 1.64 nm² by 27.5 Å, with a dipole correction. Its k-mesh is 2×2 shifted for structures and 3×3 for energies, which are extrapolated from a Gaussian smearing of 0.2 eV. Each energy had a search for lower electronic states. rev-vdW-DF2's also tested for a magnet, and the other methods have spin only where it found one. Free molecules and solids were relaxed in rev-vdW-DF2 too, in cells and meshes of their own, and each method has one cutoff for them and the slab. Atoms count as bonded within 1.22 times the sum of their covalent radii plus 0.1 Å, and hollows of different stacking aren't told apart. Wavenumbers are with the slab held still, so by the reduced mass the stretch of a bond to one of its atoms is too low, by up to about half where that atom is much the lighter.", "search": "The learned potential PET-MAD relaxed 64 starts, which were made by bringing the free molecule down onto the face, so a form that lies behind a barrier isn't among them. It then tried 32 changes to the lowest. Another learned potential relaxed 96 more starts. DFT relaxed 4 of the proposed structures. Its metal stayed off the slab. ", "known_errors": ["Against 9 binding energies of H, O and small molecules on Ru, Rh and Ir, derived from measurements, the mean absolute error was 0.33 eV (29% of the mean size) in rev-vdW-DF2, 0.49 (43%) in r²SCAN+rVV10, 0.33 (29%) in optB88-vdW and 0.29 (25%) in RPBE. In rev-vdW-DF2, all of them were too strong. RPBE's error is mostly that of NH₃ and two alkanes, which it binds too weakly or not at all. In rev-vdW-DF2, 7 differences between them of over 0.2 eV (0.61 on average) were 25% off, and 100% had the right sign. So rev-vdW-DF2 missed our pass mark (0.2 eV and 25%, with differences under 50% off and 85% right in sign). Trends between faces are barely tested. No measured case had a halogen, a precursor or a large ligand, or was on Mo or a compound.", "In all 26 whole reactions that were checked against tabulated enthalpies (of metal halides, carbonyls and RuO₄), all four methods put the way from the gaseous precursor to the film too far uphill, by a mean 1.6 to 1.9 eV a molecule (47% to 57% of the mean size). Their spread doesn't show this error, and how it's shared among the steps is unknown.", "A random 75 early fragments were searched again, about three times as hard and from another seed. In rev-vdW-DF2 that found a state over 0.1 eV lower (3% of a mean formation energy) in 6 of them, by at most 0.8 eV. The larger ones among them had had about 50 to 65 starts on PET-MAD, where later ones have 112."], "adsorption_energy_eV": {"reaction": "Ni(EtCp)2(g) → Ni(EtCp)2*", "unpaired_electrons_in_the_gas": 2, "rev-vdW-DF2": -1.04, "r²SCAN+rVV10": -1.03, "optB88-vdW": -1.14, "RPBE": 0.18, "range": "1.32 eV, 156% of their mean size (0.11 eV without RPBE)", "signs": "differ, but only by RPBE's"}, "formation_energy_eV": {"reaction": "Ni(solid) + 14 CH4(g) → Ni(EtCp)2* + 19 H2(g)", "rev-vdW-DF2": 14.08, "r²SCAN+rVV10": 15.6, "optB88-vdW": 13.92, "RPBE": 17.18, "range": "3.26 eV, 21% of their mean size (1.68 eV without RPBE)", "signs": "agree"}, "desorption": {"about": "Whole, by detailed balance with an ideal gas, assuming that every collision sticks with no barrier, on 15 sites a nm². It may react sooner. The adsorbate's atoms vibrate harmonically on a rigid slab, with imaginary modes and those under 50 cm⁻¹ raised to that, which understates the entropy of what is loosely bound.", "°C": [200, 300, 400], "rev-vdW-DF2_zero_point_change_on_adsorbing_eV": 0.02, "free_energy_of_adsorption_at_10_Pa_eV": {"rev-vdW-DF2": [0.45, 0.75, 1.05], "r²SCAN+rVV10": [0.46, 0.76, 1.06], "optB88-vdW": [0.35, 0.65, 0.95]}, "log10_rate_constant_per_s": {"rev-vdW-DF2": [8.6, 10.3, 11.5], "r²SCAN+rVV10": [8.7, 10.4, 11.6], "optB88-vdW": [7.5, 9.4, 10.7], "range": [1.2, 1.0, 0.9]}, "unbound_at_this_structure_or_too_weakly_bound_for_a_rate_in": ["RPBE"]}, "in_rev-vdW-DF2": {"bonded": "no bond to the slab", "bonds_to_the_slab_Å": "none, and the nearest contact is 2.71 Å", "own_bonds_Å": {"C2–C6": 1.53, "Ni1–C9": 2.15, "C6–C9": 1.5, "Ni1–C10": 2.13, "C9–C10": 1.44, "Ni1–C12": 2.15, "C10–C12": 1.43, "Ni1–C14": 2.14, "C12–C14": 1.43, "Ni1–C16": 2.16, "C9–C16": 1.43, "C14–C16": 1.44, "C18–C22": 1.53, "Ni1–C25": 2.14, "C22–C25": 1.5, "Ni1–C26": 2.14, "C25–C26": 1.44, "Ni1–C28": 2.15, "C26–C28": 1.42, "Ni1–C30": 2.14, "C28–C30": 1.43, "Ni1–C32": 2.14, "C25–C32": 1.43, "C30–C32": 1.43}, "bader_charge_e": 0.19, "bader_charges_e": {"Ni1": 0.68, "C2": 0.03, "C6": 0.06, "C9": -0.08, "C10": -0.11, "C12": -0.13, "C14": -0.12, "C16": -0.16, "C18": 0.03, "C22": 0.07, "C25": -0.09, "C26": -0.11, "C28": -0.1, "C30": -0.11, "C32": -0.11}, "work_function_eV": {"clean": 4.87, "with_it": 3.77}, "moment_of_the_cell_μB": 1.42, "largest_move_of_a_slab_atom_Å": 0.03, "wavenumbers_cm-1": "27 36 44 46 53 57 61 94 100 109 119 146 170 194 216 222 231 244 256 263 314 325 378 414 417 512 526 570 575 622 624 755 760 765 774 774 789 811 815 825 832 858 863 884 888 969 970 1006 1014 1031 1033 1033 1037 1042 1043 1055 1057 1185 1191 1209 1219 1243 1248 1279 1291 1318 1328 1343 1348 1361 1366 1379 1395 1408 1424 1439 1443 1447 1453 1455 1460 2831 2908 2935 2946 2948 2950 2993 3008 3014 3017 3121 3129 3130 3134 3135 3143 3145 3154", "poses_and_their_eV_above_it_on_the_structures_mesh": [["no bond to the slab", 0.0], ["no bond to the slab", 0.02]], "structure_Å": "Ni1 0.00 0.00 4.75; C2 -1.91 -3.18 3.89; H3 -2.14 -2.67 4.84; H4 -2.13 -4.25 4.01; H5 -2.60 -2.80 3.12; C6 -0.45 -2.98 3.49; H7 -0.27 -3.52 2.53; H8 0.23 -3.44 4.22; C9 -0.05 -1.56 3.27; C10 1.28 -1.02 3.39; H11 2.16 -1.59 3.67; C12 1.25 0.36 3.05; H13 2.10 1.05 3.08; C14 -0.10 0.71 2.73; H15 -0.46 1.70 2.50; C16 -0.90 -0.48 2.84; H17 -1.98 -0.53 2.72; C18 -2.92 2.43 4.54; H19 -3.69 1.91 5.12; H20 -2.67 1.81 3.67; H21 -3.35 3.37 4.17; C22 -1.68 2.71 5.40; H23 -1.97 3.35 6.25; H24 -0.95 3.31 4.82; C25 -0.98 1.50 5.93; C26 0.41 1.42 6.30; H27 1.13 2.23 6.19; C28 0.68 0.11 6.79; H29 1.65 -0.26 7.12; C30 -0.53 -0.64 6.73; H31 -0.65 -1.68 7.01; C32 -1.55 0.21 6.21; H33 -2.59 -0.08 6.02"}, "run_times": ["a search for a fragment's poses with the learned potential PET-MAD (145 atoms): 639 s on 16 vCPUs (AMD EPYC).", "relaxations with a learned potential, and not DFT (145 atoms): 20 s on one shared H100.", "rev-vdW-DF2 relaxation of a slab, 5 runs (112 to 145 atoms): 39 to 635 s each on 16 vCPUs (AMD EPYC).", "rev-vdW-DF2 single point on a slab, with a search for lower electronic states, 2 runs (112 atoms): 33 to 406 s each on 16 vCPUs (AMD EPYC).", "r²SCAN+rVV10 single point on a slab, with a search for lower electronic states (112 atoms): 213 s on 16 vCPUs (AMD EPYC).", "optB88-vdW single point on a slab, with a search for lower electronic states (112 atoms): 73 s on 16 vCPUs (AMD EPYC).", "RPBE single point on a slab, with a search for lower electronic states (112 atoms): 48 s on 16 vCPUs (AMD EPYC).", "rev-vdW-DF2 single point on a slab, with a search for lower electronic states (145 atoms): 225 s on 32 vCPUs (AMD EPYC).", "rev-vdW-DF2 force constants of an adsorbate by finite differences in the DFT code, 6 runs (145 atoms): 1,202 to 1,973 s each on 16 vCPUs (AMD EPYC).", "r²SCAN+rVV10 single point on a slab, with a search for lower electronic states (145 atoms): 236 s on 32 vCPUs (AMD EPYC).", "optB88-vdW single point on a slab, with a search for lower electronic states (145 atoms): 205 s on 32 vCPUs (AMD EPYC).", "RPBE single point on a slab, with a search for lower electronic states (145 atoms): 137 s on 32 vCPUs (AMD EPYC)."]}